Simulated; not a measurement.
{"formula": "HgNiO2", "space_group": "R-3m", "property": "refractive index and optical absorption", "method": {"name": "r²SCAN+U by independent particles, moved to HSE06's gap, without excitons, local fields, phonons or spin–orbit coupling", "program": "dft", "known_error": "We have no test on magnets, and in our tests on 54 other crystals with direct gaps over 1.2 eV, it missed the refractive index measured below the gap by 3% on average."}, "notes": ["In a magnet one shift for all transitions is crude, and those within an ion's own shell, which colour many such crystals, are missing. Its magnetic order, with its orbitals, has less symmetry than the given structure, and so adds to any difference between polarisations. Domains, or warmth, would average that part out. If p, d or f levels of Hg form a band edge, spin–orbit coupling mixes them, which can brighten a weak or forbidden transition, though not one that parity forbids, and can shrink the spread between polarisations.", "The onsets share the error of HSE06's gap. In our tests on 44 magnetic insulators of 3d metals, HSE06 missed the measured gap, mostly an edge of absorption, by 0.7 eV on average, and was usually too wide.", "The remaining notes are on the crystal's structure and ground state.", "In our tests on oxides of divalent Mn or Ni, the gap in r²SCAN with a U was mostly too narrow, by up to 1.8 eV.", "r²SCAN+U can choose the wrong magnetic order, or give one to a crystal that really has none."], "caution": "Some of these results are doubtful; see the notes after them.", "structure": {"cell": {"a": 3.157, "c": 17.986}, "sites": [["Hg", "3a", 0, 0, 0], ["Ni", "3b", 0, 0, 0.5], ["O", "6c", 0, 0, 0.1107]], "relaxed_in": "r²SCAN+U (U = 2.4 eV on Ni)", "starting_structure": "a calculated one from the Materials Project"}, "values": {"refractive_index_at_long_wavelengths": 2.51, "electronic_permittivity": 6.28, "refractive_index_at_589_nm": 2.69, "refractive_index_at_589_nm_by_polarisation": {"across c": 2.52, "along c": 3.02}, "birefringence_at_long_wavelengths": 0.417, "birefringence_at_589_nm": 0.506, "abbe_number": null, "onset_of_direct_absorption_at_1_per_μm_eV": 2.74, "onset_above_band_gap_eV": 0.59, "onset_of_direct_absorption_at_10_per_μm_eV": 3.25, "direct_absorption_at_589_nm_per_μm": 0, "efficiency_of_an_ideal_solar_cell_0.5_μm_thick_by_direct_absorption_percent": 6.8}, "ground_state": {"method": "r²SCAN+U", "program": "dft", "energy_above_hull_meV_per_atom": 12, "magnetic_order": "antiferromagnetic"}, "notes_on_the_results": {"notes": ["Every transition is moved up by 0.93 eV, which makes the least direct gap 2.35 eV, as in HSE06. The band gap in HSE06 is 2.15 eV, and without phonons nothing is absorbed between the two.", "The transition across r²SCAN+U's least direct gap is forbidden or nearly so: its Kane energy 2|p|²/m is under 0.01 eV. The first transition at that point whose mean Kane energy is 1 eV or more lies 1.20 eV higher.", "Direct absorption that is under 1 per μm, but can still matter in a thick piece, begins at the least direct gap of 2.35 eV.", "Some polarisation reaches 1 per μm at 2.67 eV, and at 2.89 eV all of them do, a spread of 0.22 eV. By axis, it is first reached at 2.70 eV across c and 2.86 eV along c.", "Up to 9 eV, the mean ε₂, smoothed by 0.1 eV, has a peak of 9.7 at 5.1 eV.", "The mean index rises by 0.1967 from 656 to 486 nm, for an Abbe number of 8.6, which doesn't count, since the crystal absorbs at or near those wavelengths.", "Sunlight (AM1.5G) offers 11.5 mA/cm² above the band gap of 2.15 eV, of which a film 500 nm thick on a mirror, with no reflection at its front, absorbs 4.1 by direct transitions. With only the radiative loss of a perfect absorber with that gap, a film's efficiency would be 6.8%.", "The order of its spins splits polarisations that the given structure makes alike, so the spread of the onsets is unsure, and the birefringence may owe something to that order.", "The remaining notes are on the crystal's structure and ground state.", "In its magnetic order, a distortion strains the crystal by up to 0.8% and shifts atoms by up to 0.02 Å, which is averaged out in the structure that is given."]}, "run_times": {"this_property": ["HSE06 single point with band energies (16 atoms, 48 k-points, bands at 6 k-points, spin-polarised): 2.8 min on 16 vCPUs (Intel Xeon).", "r²SCAN+U single point with independent-particle optics (16 atoms, 216 k-points, 166 bands, k·p interpolation between the k-points, spin-polarised): 2.2 min on 16 vCPUs (Intel Xeon).", "r²SCAN+U single point with independent-particle optics (16 atoms, 216 k-points, 1 k-point for the optics, 41 empty bands, spin-polarised): 99 s on 16 vCPUs (Intel Xeon).", "Together these used 1.8 vCPU-hours."]}}